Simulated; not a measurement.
{"formula": "Mg3TiIr4", "space_group": "P4/mmm", "property": "relaxed structure and formation energy", "method": {"name": "r²SCAN", "program": "our DFT code", "known_error": "On alloys and other crystals with few anions or none in our tests, it missed measured formation enthalpies by 0.05 eV per atom and volumes by 1.5% on average. Its competing phases and elements may have used any of our builds. Put on one zero, their energies agreed within 0.13 meV per atom in nine of ten, but about one magnetic run in fifty ended in another state."}, "notes": ["A learned potential took the relaxation's first steps, and DFT finished it. No distortion of lower symmetry was looked for, except any that an order of spins or orbitals brings, so the crystal may be unstable against one.", "The values with spin–orbit coupling rest on a further run, with no atom moved. All the others leave it out. In our tests on six compounds, our DFT code and VASP differed by 0.01 eV per atom on average in the coupling's effect on the formation energy.", "The hull is built from a list of measured and predicted phases of these elements, in the same method. Most of those were relaxed by a learned potential and then loosely by DFT, which in a few left the potential's cell as it was.", "In our tests the cohesive energies of 22 transition metals missed by 0.4 eV per atom on average, and a compound carries its elements' errors in proportion.", "The states at the Fermi level are averaged over about 0.1 eV.", "A label such as Mg1 counts that element's sites, in the structure's order.", "The formation energy is relative to hcp Mg, ω-Ti (lower in r²SCAN than its usual form) and fcc Ir.", "Our list of phases has no other structure of this formula, so none was compared."], "values": {"formation_energy_eV_per_atom": -0.617, "energy_above_hull_meV_per_atom": 20, "cohesive_energy_eV_per_atom": 5.41, "band_gap_eV": 0.0, "states_at_fermi_level_per_eV_per_atom": 0.34, "unenhanced_sommerfeld_coefficient_mJ_per_K2_per_mol_of_atoms": 0.79, "density_g_per_cm3": 12.62, "volume_Å3_per_atom": 14.63, "magnetic_order": "none", "formation_energy_with_spin_orbit_eV_per_atom": -0.595, "band_gap_with_spin_orbit_eV": 0.0, "states_at_fermi_level_with_spin_orbit_per_eV_per_atom": 0.35, "dimensions_of_bonding": 3, "is_polar": false, "nearest_neighbours_Å": {"Mg–Ir": 2.65, "Ti–Ir": 2.65}, "neighbours": {"Mg1": "8 Ir at 2.69 Å and 6 Mg (4 at 3.07 and 2 at 3.10 Å)", "Mg2": "8 Ir at 2.65 Å, 4 Ti at 3.07 Å and 2 Mg at 3.10 Å", "Mg3": "8 Ir at 2.69 Å, 4 Mg at 3.07 Å and 2 Ti at 3.10 Å", "Ti": "8 Ir at 2.65 Å and 6 Mg (4 at 3.07 and 2 at 3.10 Å)", "Ir": "6 Mg (2 at 2.65 and 4 at 2.69 Å), 2 Ti at 2.65 Å and 6 Ir (1 at 3.04, 4 at 3.07 and 1 at 3.16 Å)"}, "lowest_mixture_of_other_formulas": [{"formula": "Mg2TiIr3", "space_group": "Cmmm", "share_of_atoms": 0.75, "formation_energy_eV_per_atom": -0.715, "structure_is_from": "Alexandria"}, {"formula": "MgIr", "space_group": "Cmce", "share_of_atoms": 0.25, "formation_energy_eV_per_atom": -0.401, "structure_is_from": "the Materials Project"}], "energy_above_that_mixture_meV_per_atom": 20}, "structure": {"cell": {"a": 4.347, "c": 6.197}, "sites": [["Mg", "1a", 0, 0, 0], ["Mg", "1b", 0, 0, 0.5], ["Mg", "1c", 0.5, 0.5, 0], ["Ti", "1d", 0.5, 0.5, 0.5], ["Ir", "4i", 0, 0.5, 0.2548]], "relaxed_in": "r²SCAN", "before_relaxation": {"source": "a calculated one from the Alexandria database", "space_group": "P4/mmm", "cell": {"a": 4.378, "c": 6.26}, "sites": [["Mg", "1a", 0, 0, 0], ["Mg", "1b", 0, 0, 0.5], ["Mg", "1c", 0.5, 0.5, 0], ["Ti", "1d", 0.5, 0.5, 0.5], ["Ir", "4i", 0, 0.5, 0.2551]]}}, "notes_on_the_results": {"notes": ["No lower state came from starting with parallel spins."]}, "run_times": {"relaxation_and_ground_state": ["The learned potential PET-MAD, first guess at the structure, which DFT may not use (8 atoms): 11 s on 4 vCPUs (AMD EPYC).", "Our DFT code, r²SCAN single point, 5 runs (8 atoms): from 5 s (256 k-points, light settings) to 13 s (720 k-points) on 4 vCPUs (AMD EPYC), summing to 43 s.", "Our DFT code, r²SCAN relaxation (8 atoms, 360 k-points, 5 steps): 17 s on 4 vCPUs (AMD EPYC).", "Our DFT code, r²SCAN single point with band energies (8 atoms, 392 k-points, bands at 186 k-points): 13 s on 4 vCPUs (AMD EPYC).", "Our DFT code, r²SCAN single point with density of states (8 atoms, 245 k-points, 1,960-point k-mesh for the density of states): 12 s on 4 vCPUs (AMD EPYC).", "Our DFT code, r²SCAN+SOC single point with density of states (8 atoms, 245 k-points, 1,960-point k-mesh for the density of states): 15 s on 16 vCPUs (AMD EPYC).", "Together these used 10 vCPU-minutes."]}}